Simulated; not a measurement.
{"formula": "Y4N2S", "space_group": "C2/m", "property": "electric field gradients and quadrupole couplings", "method": {"name": "r²SCAN", "program": "dft", "known_error": "In our tests on 74 crystals, none a known magnet or with a U, 83 quadrupole couplings lay typically 10% from the measured ones, but small ones can be far off, and in four salts with nearly degenerate d orbitals Fe's Mössbauer splittings were mostly 1.6 to 3 times too large."}, "notes": ["The gradients are for atoms at rest. Vzz is the tensor's principal value of largest size. A coupling is the size of eQVzz/h, for the isotope's tabulated quadrupole moment Q (Stone, IAEA, INDC(NDS)-0833, 2021). A site's number counts its element's sites in the structure's order.", "The gradients are those of the magnetic state, whose order, uneven filling of the orbitals or slight distortion can give a site a gradient or an asymmetry that the structure's symmetry forbids. Where it makes a site's atoms differ, the largest is given. An NQR line leaves out the hyperfine field of that order, which would split it."], "caution": "Some of these results are doubtful; see the notes after them.", "structure": {"cell": {"a": 13.818, "b": 3.564, "c": 6.138, "beta": 115.82}, "sites": [["Y", "4i", 0.1431, 0, 0.8062], ["Y", "4i", 0.3573, 0, 0.6839], ["N", "4i", 0.2569, 0, 0.2512], ["S", "2a", 0, 0, 0]], "relaxed_in": "r²SCAN", "starting_structure": "a calculated one from the Alexandria database"}, "values": {"sites": {"Y1": {"Vzz_1e21_V_per_m2": 2.67, "asymmetry": 0.83}, "Y2": {"Vzz_1e21_V_per_m2": -3.34, "asymmetry": 0.96}, "N": {"Vzz_1e21_V_per_m2": 0.23, "asymmetry": 0.76, "Vzz_axis": "along c", "isotope": "14N", "quadrupole_coupling_size_MHz": 0.113, "highest_NQR_line_MHz": 0.106}, "S": {"Vzz_1e21_V_per_m2": -1.88, "asymmetry": 0.71, "isotope": "33S", "quadrupole_coupling_size_MHz": 3.16, "highest_NQR_line_MHz": 1.71}}}, "ground_state": {"method": "r²SCAN", "program": "dft", "energy_above_hull_meV_per_atom": 117, "magnetic_order": "antiferromagnetic"}, "notes_on_the_results": {"notes": ["By Löwdin's projections, N's p orbital along the axis of Vzz holds 1.40 electrons, and the two across it 1.41 each on average. These counts move charge from anions to cations, so they compare only between sites with like neighbours, and to about 0.03 electron. In our tests an imbalance of under 0.2 electron followed the gradient poorly.", "At Y1, Y2 and S, a coarser mesh of k-points may change the gradient by up to a quarter, or by 0.04 × 10²¹ V/m² where it is small.", "Where the asymmetry is near 1, Vzz's sign and axis say little.", "The remaining notes are on the crystal's structure and ground state.", "Each spin is spread over several atoms or lies between them. The spin density's absolute value adds up to 0.95 μB per formula unit, and the moments within atomic spheres, without their signs, to 0.23. The state that counts as parallel spins has a net moment of 0.70 μB per formula unit. DFT often gives a metal weak moments that the real one lacks, so this one's may not be real."]}, "run_times": {"this_property": ["r²SCAN single point with electric field gradients, 2 runs (14 atoms, spin-polarised): 2.9 min (400 k-points) and 8.3 min (756 k-points) on 4 vCPUs (Intel Xeon).", "r²SCAN single point (14 atoms, 384 k-points, spin-polarised): 7.5 min on 4 vCPUs (Intel Xeon).", "Together these used 75 vCPU-minutes."]}}